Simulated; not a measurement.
{"formula": "Nd2Ru2O7", "space_group": "Fd-3m", "property": "magnetic ordering temperature, exchange couplings and magnons", "method": {"name": "r²SCAN linear response, with a classical Monte Carlo", "program": "Our DFT code and UppASD 6.0.2", "known_error": "On insulators it came within a fifth of the measured ordering temperature for 10 of 16 in our first test, but within a quarter for only 3 of 11 in a second, where it gave 0.5 to 5 times the measured one."}, "notes": ["These values belong to the calculated collinear order, which may well not be the real one, and another order would have others.", "The spins are turned slightly, with all the electrons free to relax, and the energy is mapped on E = −Σ J e·e over pairs of unit vectors, so a positive J favours parallel spins.", "The response is on a k-mesh of 64 points, with 452 empty bands and a smearing of 0.05 eV.", "The model leaves out anisotropy, which can hold a collinear order against a small gain.", "The Curie–Weiss temperature is much rougher than an ordering temperature, and can have the wrong sign where couplings compete.", "A coupling's neighbours are the number of such pairs that an atom of its first site has, on average.", "With the same couplings, quantum spins S would have mean-field and Curie–Weiss temperatures (S + 1)/S times as large as these classical ones.", "The remaining notes are on the crystal's structure and ground state.", "Nd is calculated as trivalent, with its 4f electrons held in the core, so their moment and levels are left out. Its PAW file is pslibrary's, regenerated with an added f projector that was set by agreement with VASP.", "r²SCAN can choose the wrong magnetic order, or give one to a crystal that really has none."], "caution": "Some of these results are doubtful; see the notes after them.", "structure": {"origin_choice": 2, "cell": {"a": 10.381}, "sites": [["Nd", "16c", 0, 0, 0], ["Ru", "16d", 0.5, 0.5, 0.5], ["O", "8a", 0.125, 0.125, 0.125], ["O", "48f", 0.4193, 0.125, 0.125]], "relaxed_in": "r²SCAN", "starting_structure": "a calculated one from the Materials Project"}, "values": {"neel_temperature_without_4f_moments_K": null, "mean_field_temperature_without_4f_moments_K": null, "curie_weiss_temperature_without_4f_moments_K": -501, "model_keeps_the_order": false, "magnon_bandwidth_meV": null, "mean_spins_with_what_they_induce_μB": {"Ru": 1.85}, "chief_couplings": [{"pair": "Ru–Ru", "distance_Å": 3.67, "neighbours": 2, "spins": "opposed", "J_meV": -28.4}, {"pair": "Ru–Ru", "distance_Å": 3.67, "neighbours": 4, "spins": "half opposed", "J_meV": -17.9}, {"pair": "Ru–Ru", "distance_Å": 6.36, "neighbours": 12, "spins": "33% opposed", "J_meV": {"from": -1.0, "to": -0.6}}, {"pair": "Ru–Ru", "distance_Å": 7.34, "neighbours": 4, "spins": "opposed", "J_meV": 1.7}, {"pair": "Ru–Ru", "distance_Å": 7.34, "neighbours": 2, "spins": "parallel", "J_meV": 1.1}, {"pair": "Ru–Ru", "distance_Å": 7.34, "neighbours": 6, "spins": "67% opposed", "J_meV": -0.4}]}, "measured": ["The measured magnetic order of its Nd atoms is antiferromagnetic, with the Nd moments all-in/all-out, at 0.4 K, by neutron diffraction, on a powder (Ku et al., arXiv:1803.07363, 2018). The calculation holds the 4f electrons of Nd in the core, and so leaves out their moments.", "The measured magnetic order of its Ru atoms is antiferromagnetic, at 0.4 K, by neutron diffraction, on a polycrystal (Ku et al., arXiv:1803.07363, 2018).", "The measured Néel temperature of its Ru atoms is 146 K, by magnetic susceptibility, on a polycrystal (Ku et al., arXiv:1803.07363, 2018).", "A real order can be non-collinear, or repeat over a longer distance than any of the few arrangements that are calculated."], "ground_state": {"method": "r²SCAN", "program": "our DFT code", "energy_above_hull_meV_per_atom": 3, "magnetic_order_without_4f_moments": "antiferromagnetic", "kind_of_order_is_decided_in_this_method": false}, "notes_on_the_results": {"notes": ["In this calculation it is an insulator. That is judged on a k-mesh, between whose points so narrow a gap may close. The 4f spins of Nd are left out, since those electrons are held in the core. So these results are for the other spins alone. In the real crystal the 4f spins couple to those, which can change the order, its temperature and its magnons, most where the other spins' own couplings are weak.", "All of one atom's couplings add up to: Ru +59.1 meV. In such a sum each counts as positive where it favours this order. The model fades them out between 7 and 14 Å, and each sum is of the faded ones, though the chief couplings are given whole. Pairs that the crystal's symmetry relates have different couplings in this order, which no Heisenberg model on a rigid lattice would give. The couplings are therefore averaged, and then add up to: Ru +37.9 meV. In the model, parallel spins lie 84 meV per spin above this order, with the structure held.", "Cooled in UppASD, the model ends in another collinear order, 7.2 meV per spin below this order. That gain is 27.7% of the cooled state's energy. In that state the Ru–Ru pairs at 3.67 Å that are opposed in this order have a mean cosine of −0.50, and the Ru–Ru pairs at 3.67 Å that are parallel in this order have a mean cosine of 0.00. That is for the averaged couplings. With those that were calculated, a small turn lowers this order's energy.", "In a classical Monte Carlo (UppASD) the cooled state orders at 55 K, against 202 K in mean field. Since that state isn't the collinear order that was calculated, neither of its temperatures is given as a value. Couplings from small turns may not hold so far from the calculated order, so they suggest only that turning some spins would lower it.", "The remaining notes are on the crystal's structure and ground state.", "The magnetic order is undecided, since the states that were compared may fill their orbitals differently.", "In its magnetic order, a distortion shifts atoms by up to 0.02 Å, which is averaged out in the structure that is given.", "Without a U, the gap in r²SCAN of a compound with moments on an open d shell can be several times too narrow.", "The ground state leaves out spin–orbit coupling, which is strong on Ru, and can change or remove the moments, and with them the order and any gap."]}, "run_times": {"this_property": ["Our DFT code, r²SCAN single point (44 atoms, 36 k-points, spin-polarised, light settings): 24 s on 16 vCPUs (AMD EPYC).", "Our DFT code, r²SCAN single point with exchange couplings (44 atoms, 64 k-points, spin-polarised): 34 min on 16 vCPUs (AMD EPYC).", "UppASD, classical Heisenberg Monte Carlo temperature scan with the model's ground state (8 spins and 648 couplings per cell, supercells of some thousands of spins): 43 s on 16 vCPUs (Intel Xeon).", "Together these used 9.3 vCPU-hours."]}}